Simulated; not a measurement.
{"what": "the S 2p, Al 2p and O 1s XPS lines at a defect", "defect": "S in place of O", "place": "1.0 Å into the amorphous Al₂O₃ from interface 1, monolayer MoS₂ under amorphous Al₂O₃", "stack": "amorphous Al₂O₃ on monolayer MoS₂", "model": "The clean cell has 210 atoms and is 12.7 × 11.0 Å in the plane. It repeats 6 Å of monolayer MoS₂ and 13 Å of amorphous Al₂O₃, with no vacuum. The periodic stack alternates unstrained monolayer MoS₂ with amorphous Al₂O₃, whose outermost O atoms are 11 Å apart, across van der Waals gaps. The oxide's faces have 2.9 hydroxyl groups per nm². The oxide was melted and quenched alone, between flat walls, on the learned potential NEP89, and then annealed on the learned potential PET-MAD, while a restraint kept the film from polarising along the normal. This one was chosen from 8 that r²SCAN+rVV10 relaxed, by their energies, gaps, built-in fields and odd coordinations. r²SCAN+rVV10 aged it by keeping whichever of 168 local disturbances lowered it, and relaxed its atoms and its period. It is one model of many possible local structures. The disorder of so small a cell leaves a built-in field of about 0.4 V/nm in the film, in HSE06, which shifts its levels with depth.", "method": "XPS binding energies by ΔSCF in VASP 6.6.1, with plane waves to 420 eV and PAW potentials, in the screened hybrid HSE06, the meta-GGA r²SCAN and the GGA PBEsol, each self-consistent. A binding energy is the total energy with one core electron taken from one atom, less the ground state's, with the atoms held. The valence electrons relax about the hole. The hole is spherical and has no spin, and the other core electrons are frozen, so there are no multiplets, spin–orbit splittings, satellites or widths. The structures were relaxed beforehand in our DFT code's HSE06 with D3(BJ). The runs have the one k-point (¼, ¼, ¼). The electron leaves the cell, and the hole's periodic images are removed by this study's own solution of Komsa and Pasquarello's model, with the layers' calculated optical permittivities. That leaves a lone hole at its nearest interface, with the thick layer on each side going on for ever, and with any layer of under 8.5 Å between them as it is. No layer has free carriers. That model has 0.9 Å of vacuum on each side of the monolayer, which best fitted the calculated potential about holes in such stacks. The defect has the lowest form that a search found near its site, from starts that were built by rule or proposed by learned potentials. It's named as it was built, and its bonds show what it became. Only a few of the added and near atoms have a hole. Most near ones were picked for a bond to an added atom or for the largest change of their potential in our DFT code, so they aren't typical. Each charge has the spin that a search for lower electronic states found in our DFT code, and keeps it with the hole. Of the charges that stayed at the defect, those given are up to three that HSE06 has lowest as the Fermi level crosses the gap of monolayer MoS₂, with the one at its top, and the neutral one of a bare O vacancy. None under −4 was tried, and those over +4 only for some impurities and added protons. The defect's own images are removed by that model too, with static permittivities, and its cell is lined up with the clean stack at the far atoms. The PAW files are Al_GW, H, Mo_sv, O and S_GW. VASP's warning from BRMIX comes once, as a charged cell's run starts from neutral atoms' densities, and is harmless there. Where mixing didn't settle, a run went on by direct minimisation, and any error from FEXCP is that first try's.", "known_errors": "Against measurements, this study's HSE06 values (r²SCAN's at metals) were off on average by 0.32 eV (28.4%) in 55 shifts of atoms at interfaces or defects (with the right sign in 50 of the 51 of 0.3 eV or more), 0.33 eV (12.1%) in 16 shifts between layers (with the right sign in 16 of the 16 of 0.3 eV or more) and 0.42 eV (42% of a typical shift of 1 eV) in 38 lines counted from another element's or from a metal's Fermi level. Our marks are 25% with nine right signs in ten for each of the first two groups, and 0.5 eV for the third. By those, the first misses. Without GeO₂'s values, whose miss led us to change Ge's PAW file, the first group was 0.29 eV (26.6%) off, and the first misses. 49 more measured values have no calculated one. A measured peak's assignment to a bonding is itself often inferred, and some were measured on another shell, as Ga's and Ge's 3d. Of the shifts in the first two groups, O's 12 were 0.50 eV (32.1%) off. As a test of the frozen core, HSE06's shifts between gas molecules were set against all-electron ΔSCF in PySCF: S 2p was, on average over 2 shifts, 0.52 eV (7%) too large; Al 2p was, on average over 2 shifts, 0.15 eV (12%) off; O 1s was, on average over 15 shifts, 0.02 eV (1%) off. In r²SCAN, a cell of twice the area moved six shifts in three clean stacks by up to 0.04 eV (4% of a shift of 1 eV), and a 4 × 4 mesh of k-points by up to 0.01. A shift between two layers includes this model's interface dipole. Its error can only be judged from the band offsets, which have the functional's own error too. In our DFT code's HSE06 its barrier for holes from MoS₂ into amorphous Al₂O₃, as a mean over its interfaces, is 2.48 eV (75%) under one laboratory's measurement, which was probably on sapphire. Over this study's defects the size checks average 0.02, 0.03 and 0.07 eV at charges 0, ±1 and ±2 (about 9, 3 and 6% of the initial-state changes), though far-reaching forms have none. At ±3 and ±4, where few have one, the correction for the defect's images averages 0.4 eV (25%). No higher charge has one, so those are the least sure. ", "notes": ["With the defect in charge +5, the whole sheet has slid along the film, as only so small a cell allows; Al82 lies 1.4 Å from its own site in the clean stack; S211 lies 2.1 Å from the site of O134, on which it was put; the stack's own bond O191–H204 has broken; 21 bonds beyond the defect's own atoms have formed or broken, so the changes include a rearrangement of the stack; the far atoms' levels scatter by up to 0.22 eV about the model of its charge (22% of a shift of 1 eV), so the correction and line-up that all its values share are less sure. ", "With the defect in charge +2, the whole sheet has slid along the film, as only so small a cell allows; 11 bonds beyond the defect's own atoms have formed or broken, so the changes include a rearrangement of the stack; the far atoms' levels scatter by up to 0.20 eV about the model of its charge (20% of a shift of 1 eV), so the correction and line-up that all its values share are less sure.", "An unpaired electron splits the lines of the atoms that it lies on, and the values are of the mean.", "No value is given where it wasn't run, as r²SCAN's hole had drawn electrons into an empty level. That is so in HSE06 for S211 in charge +5.", "No value is given where the hole pulls an empty level under the filled ones, and draws electrons into it, which sudden photoemission need not do. That is so in r²SCAN and PBEsol for S211 in charge +5, and in HSE06, r²SCAN and PBEsol for Al82 in charge +5 and O136 in charge +5."], "conventions": "A shift is positive where the binding energy is higher, and counts from a layer's mean line in the clean stack: S 2p from that of the monolayer MoS₂ and Al 2p and O 1s from that of the amorphous Al₂O₃. A mean line is that of the layer's regular inner atoms, with their mean initial state and the mean screening of up to three of them. A shift's initial-state part is that of the core's Kohn–Sham level in the ground state, and its final-state part is the rest, which comes from how the hole is screened. Each binding energy is calculated as a difference from the same line in a gas, and put on an absolute scale by the measured S 2p₃/₂ at 170.2 eV in H₂S (as given in Jolly, Lawrence Berkeley Laboratory report LBL-2565, 1974), Al 2p at 79.33 eV in Al(C₅H₇O₂)₃ (as given in Schaaf, Lawrence Berkeley Laboratory preprint LBL-4176, 1975, on an old scale that is probably about 0.2 eV low) and O 1s at 539.9 eV in H₂O (as given in Huang, J. Chem. Theory Comput., 20, 7990, 2024). A shift uses no measured value. The valence edge of monolayer MoS₂ is the lone sheet's, at the layer's middle in the clean stack, in each functional's own bands, and a crystal's includes spin–orbit coupling. Its distance from this cell's last filled level is our DFT code's, with r²SCAN's for PBEsol. A measurement from the Fermi level is higher by that level's height over the edge. An IAO charge is an atom's charge in our DFT code's intrinsic atomic orbitals, in HSE06, without the hole. Atoms keep their numbers in the clean stack. A depth counts from the plane that divides two layers, which an interface's own atoms can lie on either side of. Interface 1 is monolayer MoS₂ under amorphous Al₂O₃. Interface 2 is monolayer MoS₂ over amorphous Al₂O₃. Added atoms follow the last. A change is an atom's binding energy with the defect, less its own in the clean stack. Places in Å count from the defect's centre, with z across the layers.", "mean_lines_of_the_clean_stack": [{"line": "S 2p", "layer": "monolayer MoS₂", "inner_atoms": 32, "of_which_a_hole_counts_in_the_mean": 1, "shift_eV": "the zero", "S 2p₃/₂ binding energy from the valence edge of monolayer MoS₂, eV": {"HSE06": 160.82, "r²SCAN": 161.0, "PBEsol": 161.31}, "standard_deviation_of_their_initial_state_shifts_in_PBEsol_eV": 0.05, "slope_of_the_layer's_initial_state_shifts_along_z_in_PBEsol_eV_per_nm": -0.02, "part of the line that is screening by the other layers, in the continuum model, eV": 0.18}, {"line": "Al 2p", "layer": "amorphous Al₂O₃", "inner_atoms": 42, "of_which_a_hole_counts_in_the_mean": 3, "shift_eV": "the zero", "Al 2p binding energy from the valence edge of monolayer MoS₂, eV": {"HSE06": 72.83, "r²SCAN": 73.14, "PBEsol": 73.28}, "standard_deviation_of_their_initial_state_shifts_in_PBEsol_eV": 0.37, "slope_of_the_layer's_initial_state_shifts_along_z_in_PBEsol_eV_per_nm": 0.35, "part of the line that is screening by the other layers, in the continuum model, eV": -0.05}, {"line": "O 1s", "layer": "amorphous Al₂O₃", "inner_atoms": 63, "of_which_a_hole_counts_in_the_mean": 3, "shift_eV": "the zero", "O 1s binding energy from the valence edge of monolayer MoS₂, eV": {"HSE06": 529.27, "r²SCAN": 529.65, "PBEsol": 529.88}, "standard_deviation_of_their_initial_state_shifts_in_PBEsol_eV": 0.46, "slope_of_the_layer's_initial_state_shifts_along_z_in_PBEsol_eV_per_nm": 0.35, "part of the line that is screening by the other layers, in the continuum model, eV": -0.05}], "the_same_atoms_in_the_clean_stack": [{"atom": "Al82", "place": "2.0 Å into the amorphous Al₂O₃ from interface 1", "bonds_angstrom": {"O136": 1.704, "O134": 1.777, "O154": 1.784, "O124": 1.813}, "iao_charge": 1.33, "Al 2p shift, eV": {"HSE06": -0.83, "r²SCAN": -0.82, "PBEsol": -0.75}, "parts_of_PBEsol's_shift_eV": {"initial_state": -0.69, "final_state": -0.06}}, {"atom": "O136", "place": "1.2 Å into the amorphous Al₂O₃ from interface 1", "bonds_angstrom": {"Al82": 1.704, "Al64": 1.708}, "bond_angles_degrees": [120], "iao_charge": -0.96, "O 1s shift, eV": {"HSE06": -1.35, "r²SCAN": -1.34, "PBEsol": -1.29}, "parts_of_PBEsol's_shift_eV": {"initial_state": -0.95, "final_state": -0.34}}], "with_the_defect": [{"charge": "+5", "net_spin_moment_mu_B": 1, "hirshfeld_spins_in_dft's_HSE06": {"O154": 0.21, "S211": 0.55}, "Fermi levels at which our DFT code's HSE06 has it lowest of the charges that stayed at the defect, in eV over the valence edge of monolayer MoS₂ where that layer comes nearest, in a gap of 2.12 eV": [0.0], "place": "1.2 Å into the amorphous Al₂O₃ from interface 1", "new_bonds_angstrom": {"Al49–O129": 1.91, "Al58–O141": 2.01, "Al60–O147": 1.88, "Al75–O133": 1.99, "Al82–O137": 1.74, "Al82–O191": 1.88, "Al90–O144": 1.95, "Al99–O135": 1.8, "O121–H204": 0.97, "O136–S211": 1.61, "O154–S211": 1.52}, "broken_bonds_angstrom": {"Al50–O120": 2.72, "Al60–O154": 3.51, "Al73–O144": 3.49, "Al73–O190": 2.78, "Al87–O129": 2.84, "Al99–O154": 3.82, "Al100–O112": 2.75, "Al102–O137": 3.01, "Al105–O137": 2.89, "Al107–O128": 2.52, "Al108–O135": 2.74, "O191–H204": 3.5}, "atoms_with_a_hole": [{"atom": "S211", "which": "added", "place": "1.2 Å into the amorphous Al₂O₃ from interface 1", "bonds_angstrom": {"O154": 1.515, "O136": 1.613}, "bond_angles_degrees": [95], "iao_charge": 1.25}, {"atom": "Al82", "which": "2.6 Å from the defect's centre", "place": "1.8 Å into the amorphous Al₂O₃ from interface 1", "bonds_angstrom": {"O137": 1.739, "O124": 1.803, "O191": 1.88, "O154": 1.91, "O136": 1.959}, "iao_charge": 1.29}, {"atom": "O136", "which": "bonded to the added S", "place": "1.0 Å into the amorphous Al₂O₃ from interface 1", "bonds_angstrom": {"S211": 1.613, "Al64": 1.83, "Al82": 1.959}, "bond_angles_degrees": [93, 111, 120], "iao_charge": -0.73}], "near_atoms_angstrom": {"S211": [0.0, 0.0, 0.0], "O154": [1.07, 0.9, 0.58], "O136": [0.98, -1.26, -0.22], "Al82": [2.51, -0.35, 0.6], "S4": [-0.87, -0.65, -2.72], "Al64": [0.63, -2.86, 0.59], "O146": [-1.72, 2.48, 0.47], "O129": [0.11, -2.27, 2.16], "H205": [-1.84, 2.53, -0.5], "O158": [-3.32, 0.02, 0.71], "O199": [-1.05, -3.25, 0.3], "O137": [2.43, -1.13, 2.16], "S13": [0.72, 2.1, -2.68], "S10": [2.33, -0.61, -2.7], "Al85": [-3.0, 1.56, 1.35], "O124": [3.73, 0.97, 0.61], "O115": [-0.19, 2.85, 2.71]}, "PBEsol's initial-state changes of the near atoms' lines, with no hole, eV": {"O154 1s": 3.99, "O136 1s": 5.24, "Al82 2p": 3.17, "S4 2p": 1.15, "Al64 2p": 2.33, "O146 1s": 1.22, "O129 1s": 1.2, "O158 1s": 1.57, "O199 1s": 1.3, "O137 1s": 1.54, "S13 2p": 0.86, "S10 2p": 0.99, "Al85 2p": 1.15, "O124 1s": 2.15, "O115 1s": 1.74}}, {"charge": "+2", "net_spin_moment_mu_B": 0, "Fermi levels at which our DFT code's HSE06 has it lowest of the charges that stayed at the defect, in eV over the valence edge of monolayer MoS₂ where that layer comes nearest, in a gap of 2.12 eV": [0.28, 0.81], "place": "0.4 Å into the amorphous Al₂O₃ from interface 1", "new_bonds_angstrom": {"S13–S211": 1.97, "Al49–O129": 2.06, "Al58–O141": 2.01, "Al65–O159": 2.02, "Al82–O137": 1.88, "Al90–O144": 1.89, "Al99–O135": 1.98}, "broken_bonds_angstrom": {"Al50–O120": 2.42, "Al52–O127": 2.89, "Al73–O144": 3.39, "Al73–O190": 2.78, "Al76–O159": 2.74}, "atoms_with_a_hole": [{"atom": "S211", "which": "added", "place": "0.4 Å into the amorphous Al₂O₃ from interface 1", "bonds_angstrom": {"S13": 1.966}, "iao_charge": -0.31, "S 2p shift, eV": {"HSE06": -0.2, "r²SCAN": -0.1, "PBEsol": -0.16}, "parts_of_PBEsol's_shift_eV": {"initial_state": -0.34, "final_state": 0.18}}, {"atom": "Al82", "which": "3.0 Å from the defect's centre", "place": "2.1 Å into the amorphous Al₂O₃ from interface 1", "bonds_angstrom": {"O136": 1.699, "O154": 1.758, "O124": 1.828, "O137": 1.876}, "iao_charge": 1.28, "Al 2p shift, eV": {"HSE06": 0.06, "r²SCAN": 0.06, "PBEsol": 0.07}, "parts_of_PBEsol's_shift_eV": {"initial_state": 0.36, "final_state": -0.29}, "change_eV": {"HSE06": 0.89, "r²SCAN": 0.88, "PBEsol": 0.82}, "parts_of_PBEsol's_change_eV": {"initial_state": 1.05, "final_state": -0.23}}, {"atom": "O136", "which": "3.2 Å from the defect's centre", "place": "1.0 Å into the amorphous Al₂O₃ from interface 1", "bonds_angstrom": {"Al64": 1.694, "Al82": 1.699}, "bond_angles_degrees": [111], "iao_charge": -0.96, "O 1s shift, eV": {"HSE06": -1.11, "r²SCAN": -1.11, "PBEsol": -1.05}, "parts_of_PBEsol's_shift_eV": {"initial_state": -0.59, "final_state": -0.46}, "change_eV": {"HSE06": 0.24, "r²SCAN": 0.24, "PBEsol": 0.24}, "parts_of_PBEsol's_change_eV": {"initial_state": 0.36, "final_state": -0.12}}], "near_atoms_angstrom": {"S211": [0.0, 0.0, 0.0], "S13": [0.15, -0.12, -1.96], "H205": [-2.32, 0.34, 0.46], "Al82": [1.19, -2.1, 1.74], "O146": [-2.83, 0.74, 1.18], "O136": [0.38, -3.11, 0.63], "O124": [2.65, -1.03, 1.49], "Al88": [2.57, 0.8, 1.77], "O127": [2.04, 2.33, 1.14], "O152": [-0.84, 3.03, 1.36], "Al90": [-1.88, 1.95, 2.15], "S15": [-1.43, 2.62, -1.92], "S43": [-3.02, -0.14, -1.94], "O115": [-1.11, 0.9, 3.33], "S27": [1.74, 2.63, -1.92], "O154": [0.39, -1.72, 3.26], "S4": [-1.44, -2.88, -1.91]}, "PBEsol's initial-state changes of the near atoms' lines, with no hole, eV": {"S13 2p": 1.84, "Al82 2p": 1.05, "O146 1s": 0.1, "O136 1s": 0.36, "O124 1s": 1.35, "Al88 2p": 1.05, "O127 1s": 0.24, "O152 1s": 0.7, "Al90 2p": 0.9, "S15 2p": 0.26, "S43 2p": 0.28, "O115 1s": 0.75, "S27 2p": 0.14, "O154 1s": 0.71, "S4 2p": 0.3}}, {"charge": "0", "net_spin_moment_mu_B": 0, "Fermi levels at which our DFT code's HSE06 has it lowest of the charges that stayed at the defect, in eV over the valence edge of monolayer MoS₂ where that layer comes nearest, in a gap of 2.12 eV": [0.82, 2.12], "place": "1.0 Å into the amorphous Al₂O₃ from interface 1", "new_bonds_angstrom": {"Al82–O137": 2.14, "Al82–S211": 2.32, "Al88–S211": 2.38, "Al90–S211": 2.23, "Al99–O135": 2.01}, "atoms_with_a_hole": [{"atom": "S211", "which": "added", "place": "1.0 Å into the amorphous Al₂O₃ from interface 1", "bonds_angstrom": {"Al90": 2.226, "Al82": 2.32, "Al88": 2.385}, "bond_angles_degrees": [78, 100, 116], "iao_charge": -0.5, "S 2p shift, eV": {"HSE06": -1.88, "r²SCAN": -1.79, "PBEsol": -1.7}, "parts_of_PBEsol's_shift_eV": {"initial_state": -2.55, "final_state": 0.85}}, {"atom": "Al82", "which": "bonded to the added S", "place": "2.1 Å into the amorphous Al₂O₃ from interface 1", "bonds_angstrom": {"O136": 1.722, "O154": 1.779, "O124": 1.841, "O137": 2.143, "S211": 2.32}, "iao_charge": 1.19, "Al 2p shift, eV": {"HSE06": -0.98, "r²SCAN": -0.96, "PBEsol": -0.9}, "parts_of_PBEsol's_shift_eV": {"initial_state": -0.54, "final_state": -0.36}, "change_eV": {"HSE06": -0.15, "r²SCAN": -0.14, "PBEsol": -0.15}, "parts_of_PBEsol's_change_eV": {"initial_state": 0.15, "final_state": -0.3}}, {"atom": "O136", "which": "3.1 Å from the defect's centre", "place": "1.1 Å into the amorphous Al₂O₃ from interface 1", "bonds_angstrom": {"Al64": 1.686, "Al82": 1.722}, "bond_angles_degrees": [115], "iao_charge": -0.97, "O 1s shift, eV": {"HSE06": -1.65, "r²SCAN": -1.64, "PBEsol": -1.56}, "parts_of_PBEsol's_shift_eV": {"initial_state": -1.16, "final_state": -0.4}, "change_eV": {"HSE06": -0.3, "r²SCAN": -0.29}, "parts_of_PBEsol's_change_eV": {"initial_state": -0.21, "final_state": -0.06}}], "near_atoms_angstrom": {"S211": [0.0, 0.0, 0.0], "Al90": [-1.52, 1.24, 1.06], "Al82": [0.65, -1.95, 1.08], "Al88": [1.98, 0.68, 1.15], "O124": [2.3, -1.14, 1.0], "O152": [-1.08, 2.83, 0.62], "S13": [1.46, 0.79, -2.65], "O136": [-0.05, -3.14, 0.05], "O115": [-1.49, 0.75, 2.72], "O127": [1.89, 2.47, 0.76], "O140": [1.3, 0.83, 2.81], "O154": [-0.01, -1.77, 2.72], "S43": [-1.73, 0.78, -2.64], "S4": [-0.16, -1.93, -2.63], "O146": [-3.23, 0.7, 0.59], "Al60": [-0.08, -0.16, 3.52], "H205": [-3.45, 0.84, -0.34]}, "PBEsol's initial-state changes of the near atoms' lines, with no hole, eV": {"Al90 2p": 0.05, "Al82 2p": 0.15, "Al88 2p": -0.01, "O124 1s": 0.0, "O152 1s": 0.08, "S13 2p": -0.07, "O136 1s": -0.21, "O115 1s": 0.11, "O127 1s": -0.02, "O140 1s": 0.14, "O154 1s": -0.22, "S43 2p": -0.08, "S4 2p": -0.07, "O146 1s": 0.03, "Al60 2p": 0.02}}], "agreement_of_the_functionals_on_the_changes": {"margin": 0.1, "all methods": {"on_each_atom's_sign": {"agree": 4, "disagree": 0}, "on_each_pair's_order": {"agree": 6, "disagree": 0}}, "r²SCAN against HSE06": {"on_each_atom's_sign": {"agree": 4, "disagree": 0}, "on_each_pair's_order": {"agree": 6, "disagree": 0}, "mean_difference": 0.0025, "mean_absolute_difference_as_percent_of_the_mean_size": 1.9, "mean_absolute_difference_in_changes_between_atoms_as_percent_of_their_mean_size": 1.8}, "PBEsol against HSE06": {"on_each_atom's_sign": {"agree": 4, "disagree": 0}, "on_each_pair's_order": {"agree": 6, "disagree": 0}, "mean_difference": -0.01, "mean_absolute_difference_as_percent_of_the_mean_size": 6.3, "mean_absolute_difference_in_changes_between_atoms_as_percent_of_their_mean_size": 7.6}}, "median minutes for one hole on 32 CPUs, with each functional starting from the last one's orbitals": {"PBEsol": 2.5, "r²SCAN": 3.8, "HSE06": 17.4}, "run_times": ["single points of the ground state in VASP, in PBEsol, then r²SCAN, then HSE06, 4 runs (210 atoms): 1,316 to 3,550 s each on 32 vCPUs (AMD EPYC, Intel Xeon).", "single points with a core hole in VASP, in PBEsol, then r²SCAN, then HSE06, 17 runs (210 atoms): 834 to 15,382 s each on 32 vCPUs (AMD EPYC, Intel Xeon).", "single points with a core hole in VASP, in PBEsol, then r²SCAN (210 atoms): 530 s on 32 vCPUs (Intel Xeon)."]}